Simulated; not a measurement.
{"formula": "Sc3Rh3GeAs2", "space_group": "P-62m", "property": "surface energy and work function", "of": {"face": "(1 0 -1 0)", "termination": "Sc, with As at 0.49 Å beneath it as cut"}, "method": {"name": "r²SCAN on a slab", "program": "dft", "known_error": "In our r²SCAN tests, work functions were 0.2 eV too low on average and up to 0.7 (37 faces of 16 crystals), and five elements' mean surface energies within 21% of measurement; compounds' are untested."}, "notes": ["The surface stress is rough: in our test on one face of a metal, it went from 0.8 to 1.9 N/m with the mesh and the thickness.", "The cut breaks 15.7 Sc–As (2.77 Å), 15.7 Sc–Rh (2.94 Å), 15.7 Sc–Sc (3.46 Å) and 7.8 Rh–As (2.56 Å) bonds per nm², for the two new faces together.", "The slab is bare and stoichiometric. A learned potential (PET-OMat) chose its cut and starting positions, from which r²SCAN relaxed it. A reconstruction may have been missed, and no other thickness was tried."], "values": {"surface_energy_J_per_m2": 1.68, "work_function_eV": 3.57, "tensile_surface_stress_averaged_over_directions_N_per_m": 3.0, "outer_atoms_move_out_from_slab_middle_A": {"Sc": -0.17}}, "structure": {"cell": {"a": 6.653, "c": 3.83}, "sites": [["Sc", "3f", 0.418, 0, 0], ["Rh", "3g", 0.7536, 0, 0.5], ["Ge", "1a", 0, 0, 0], ["As", "2d", "1/3", "2/3", 0.5]], "relaxed_in": "r²SCAN", "starting_structure": "a calculated one from the Open Quantum Materials Database", "slab": {"atoms": 27, "thickness_A": 17.3, "surface_cell": {"a": 3.83, "b": 6.65, "gamma": 90.0}}}, "ground_state": {"method": "r²SCAN", "program": "dft", "energy_above_hull_meV_per_atom": 0, "magnetic_order": "none"}, "run_times": {"this_property": ["The learned potential PET-OMat, first guess at the structure, which DFT may not use (9 atoms): 8 s on 4 vCPUs (Intel Xeon).", "The learned potential PET-OMat, screening and relaxations of candidate slabs, 3 runs (at most 112 atoms): from 28 s (1 face) to 4.2 min (11 faces) on 16 vCPUs, summing to 5.5 min.", "r²SCAN relaxation in a fixed cell, 3 runs (cell with vacuum): from 44 s (27 atoms, 60 k-points, 5 steps) to 74 s (45 atoms, 25 k-points, 6 steps) on 16 vCPUs, summing to 2.9 min.", "r²SCAN single point, 3 runs (cell with vacuum): from 21 s (27 atoms, 81 k-points) to 80 s (45 atoms, 64 k-points) on 16 vCPUs (AMD EPYC), summing to 2.4 min.", "r²SCAN single point, 3 runs (9 atoms): from 25 s (1,377 k-points) to 1.9 min (1,664 k-points) on 4 vCPUs (AMD EPYC), summing to 3.8 min.", "Together these used 3.1 vCPU-hours.", "These runs were for 3 cuts of its faces together."]}}